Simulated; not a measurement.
{"conductor": "W (bcc)", "boundary": "Σ9 (221)[1-10] symmetric tilt boundary", "disorientation_deg": 38.9, "guest": "Ti", "series": ["The resistance that guests add to the Σ9 (221)[1-10] symmetric tilt boundary of W (bcc)", "The resistance that Ti adds to conductors' grain boundaries"], "method": "Landauer transmission at zero bias between two semi-infinite perfect crystals, from plane-wave PAW DFT in our DFT code, in r²SCAN, PBEsol, LAK (the meta-GGA of Lebeda, Aschebrock and Kümmel) and PBEsol+SOC (with spin–orbit coupling), all on one structure. The junction's potential comes from a slab of 281 atoms, with about 15 Å or more of each crystal, k-points that span 38 Å or more, a Gaussian smearing of 0.1 eV and no search for lower electronic states. Each crystal's potential comes from a bulk run of its own. The plane waves fade out smoothly around 360 eV in r²SCAN, 330 eV in PBEsol, 570 eV in LAK and 330 eV in PBEsol+SOC. The conductance per area, G, is averaged over the electrons' energies at 300 K, with the atoms at rest, and is summed over 408 inequivalent k-points in r²SCAN, which the program refined. With G₁ and G₂ the perfect crystals' ballistic conductances, the specific resistance is 1/G − (1/G₁ + 1/G₂)/2, a formula that takes the arriving electrons' directions to be randomised. 1 fΩ m² is 10⁻¹⁵ Ω m². Those sizes and methods are of the cell with 1.11 guests per nm². The clean boundary has the same cutoffs, in its own repeat.", "structure_found_by": "The clean boundary is flat, ordered and at 0 K. 2,034 trials on interatomic potentials, ranked by the learned potential PET-MAD, proposed its forms. r²SCAN relaxed the best in a periodic bicrystal, whose boundaries are about 13 Å apart, and this is the lowest that ended soundly, or the simplest that ties with it. It was then set between two perfect crystals at r²SCAN's lattice, which were held at the offset of that bicrystal's grains, and r²SCAN relaxed the 20 Å between them again, in a slab with about 7 Å or more of each. At 1.11 guests per nm², a learned potential proposed the guest's sites, r²SCAN relaxed 9 of them, and the lowest sound one was taken. Every cell was relaxed as a bicrystal with guests at one of its two boundaries, whose grains could part and slide, and then between perfect crystals as the clean one was. The guests are an ordered array, and not a random one. The dilute guest had no moment over 0.1 μB, so no cell has spin.", "tests": "On 15 ordered grain boundaries in 11 conductors, 25 Å of each crystal in the slab changed the resistance by at most 0.5%. Relaxing a region about 10 Å thicker around each of those boundaries changed its resistance by at most 2%. As a second code, SIESTA with TBtrans repeated 200 of our smaller ordered boundaries in PBEsol, on the same structures and by the same formula. Of those, 95 had a guest, and 183 were drawn at random. It gave no result on 2 more. Our DFT code's whole resistance differed from SIESTA's by a median 1.3%, and by at most 20%. In seven null tests, in which the guest was the host's own atom in a shaken supercell, the resistance came within 1.5% of the clean boundary's, and our margin for a real change is twice that. Without the refined run, what the guests add in the main method moved by a median 0.2% of the clean boundary's resistance, and by at most 3%, in 51 cells of 19 cases. A null test at copper's coherent twin was then 3.6% off, so without that run the margin is 7% at a boundary that reflects under a tenth.", "lab_check": "We found no usable measurement of what a known amount of an impurity adds to a boundary's resistance. On elemental metals' clean boundaries this method missed its lab check, as in earlier studies, since real polycrystals resisted up to several times as much.", "the_dilute_site": {"about": "In r²SCAN, PBEsol and RPBE, on r²SCAN's structures, scaled to each method's lattice, at a fixed length and at 0 K. A negative energy favours the boundary over the guest's lowest site in the bulk. In 20 tests, twice the area moved such an energy by about 0.04 eV on average (3 to 6% of the mean size), and by 0.2 eV at most. The lab check above isn't of these energies.", "sort": "in place of W", "distance_from_the_boundary's_plane_A": 2.6, "segregation_energy_eV": {"r²SCAN": -0.17, "PBEsol": -0.09, "RPBE": -0.15}}, "by_coverage": [{"guests_per_nm2": 1.11, "guests'_spacing_along_their_rows_and_between_those_A": [7.1, 12.7], "doubts": ["Some of these results are doubtful; see the notes after them."], "results": {"r²SCAN": {"specific_resistance_fOhm_m2": 1.87, "conductance_per_fOhm_m2": 0.3253, "perfect_crystal's_ballistic_conductance_per_fOhm_m2": 0.832, "percent_of_channels_reflected": 60.9, "program's_estimate_of_the_k_sum's_error_in_the_conductance_percent": 0.7}, "PBEsol": {"specific_resistance_fOhm_m2": 1.72, "conductance_per_fOhm_m2": 0.356, "perfect_crystal's_ballistic_conductance_per_fOhm_m2": 0.917, "percent_of_channels_reflected": 61.2, "program's_estimate_of_the_k_sum's_error_in_the_conductance_percent": 0.8}, "LAK": {"specific_resistance_fOhm_m2": 2.19, "conductance_per_fOhm_m2": 0.2796, "perfect_crystal's_ballistic_conductance_per_fOhm_m2": 0.724, "percent_of_channels_reflected": 61.4, "program's_estimate_of_the_k_sum's_error_in_the_conductance_percent": 0.8}, "PBEsol+SOC": {"specific_resistance_fOhm_m2": 1.99, "conductance_per_fOhm_m2": 0.3051, "perfect_crystal's_ballistic_conductance_per_fOhm_m2": 0.779, "percent_of_channels_reflected": 60.9, "program's_estimate_of_the_k_sum's_error_in_the_conductance_percent": 0.8}}, "clean_boundary's_specific_resistance_fOhm_m2": {"r²SCAN": 1.84, "PBEsol": 1.68, "LAK": 2.17, "PBEsol+SOC": 1.94}, "added_resistance_fOhm_m2": {"r²SCAN": 0.03, "PBEsol": 0.04, "LAK": 0.02, "PBEsol+SOC": 0.05}, "added_as_percent_of_the_clean": {"r²SCAN": 2, "PBEsol": 2, "LAK": 1, "PBEsol+SOC": 3}, "agreement": "The change is within our margin of 3% in every method.", "in_r²SCAN": {"guest's_neighbours_within_1.25_times_its_shortest_bonds_A": {"W": [2.74, 2.76, 2.81, 2.83, 2.94, 2.97, 3.01, 3.03, 3.12, 3.12, 3.24, 3.24, 3.36, 3.38, 3.41]}, "widening_over_the_clean_boundary_A": 0.0, "grains'_slide_from_the_start_A": 0.02, "largest_change_in_a_distance_under_3.5_A_from_the_start_A": 0.02, "guest's_Bader_charge_e": 1.35}, "notes_on_the_results": {"doubts": ["In r²SCAN and PBEsol and LAK and PBEsol+SOC this cell or the clean one lacks the second, refined self-consistent run, so their difference is less sure.", "In the transmission's longer slab r²SCAN leaves a force of 0.15 eV/Å on a relaxed atom."]}}], "the_boundary": {"about": "In r²SCAN, for the clean boundary in the periodic bicrystal. A bond joins atoms within 3.83 Å. An atom is disturbed if its neighbours lie, as a root mean square, over a tenth of the shortest bond from their places in either grain.", "lattice_constants_A": [3.169, 3.169, 3.169], "energy_J_m2": 2.921, "excess_volume_A3_per_A2": 0.24, "repeat's_area_A2": 90.4, "the_boundary's_plane_is": "no mirror or glide plane", "disturbed_atoms_per_nm2": 36.5, "net_bonds_missing_per_nm2": 7.7, "shortest_distances_A": {"bicrystal": {"W–W": 2.5}, "bulk": {"W–W": 2.74}}}, "structure_at_1.11_guests_per_nm2": {"guest's_place_among_the_atoms_between_counted_from_0": 71, "repeat_in_the_plane_A": [[11.2041, -6.7224, 0.0], [2.2408, 6.7224, 0.0]], "lower_crystal": {"fills_the_heights_below_A": 3.192, "vectors_A": [[-4.4816, 0.0, 0.0], [-2.2408, -6.7224, 0.0], [-2.2408, -1.4939, 0.5282]], "atoms_A": [["W", 7.943, 0.002, 6.625]]}, "atoms_between_A": [["W", 5.701, 2.241, 3.455], ["W", 1.217, 2.245, 3.463], ["W", 7.947, -4.482, 3.462], ["W", 3.457, 0.754, 3.984], ["W", 10.184, -5.969, 3.993], ["W", 7.946, 0.752, 3.987], ["W", 3.458, 5.985, 4.511], ["W", 10.187, -0.742, 4.518], ["W", 5.703, -0.741, 4.507], ["W", 12.421, -2.232, 5.048], ["W", 7.948, -2.237, 5.043], ["W", 5.701, 4.489, 5.034], ["W", 10.185, -3.724, 5.579], ["W", 7.947, 2.992, 5.559], ["W", 3.456, 3.002, 5.563], ["W", 10.19, 1.504, 6.105], ["W", 5.699, 1.5, 6.088], ["W", 1.218, 1.511, 6.109], ["W", 3.456, 0.009, 6.611], ["W", 7.949, 0.0, 6.619], ["W", 12.427, 0.012, 6.636], ["W", 5.707, -1.501, 7.142], ["W", 3.456, 5.238, 7.151], ["W", 10.187, -1.489, 7.167], ["W", 5.7, 3.739, 7.666], ["W", 7.946, -2.996, 7.707], ["W", 12.423, -2.978, 7.711], ["W", 7.944, 2.238, 8.189], ["W", 3.46, 2.253, 8.209], ["W", 10.187, -4.463, 8.23], ["W", 5.699, 0.745, 8.691], ["W", 1.231, 0.784, 8.74], ["W", 10.188, 0.765, 8.735], ["W", 3.466, -0.756, 9.232], ["W", 7.939, -0.781, 9.258], ["W", 12.428, -0.742, 9.286], ["W", 3.452, 4.512, 9.753], ["W", 5.7, -2.253, 9.766], ["W", 10.186, -2.251, 9.812], ["W", 5.693, 3.0, 10.314], ["W", 1.244, 3.02, 10.47], ["W", 7.932, -3.741, 10.481], ["W", 7.892, 1.492, 10.734], ["W", 3.52, 1.509, 10.807], ["W", 10.211, -5.195, 10.82], ["W", 5.676, -0.084, 11.281], ["W", 10.128, -0.059, 11.327], ["W", 1.326, -0.028, 11.335], ["W", 3.455, -1.421, 11.939], ["W", 7.896, -1.381, 11.974], ["W", 12.427, -1.215, 12.048], ["W", 3.508, 3.821, 12.314], ["W", 5.55, -2.974, 12.427], ["W", 10.177, -2.956, 12.497], ["W", 5.881, 1.742, 13.001], ["W", 8.661, 1.372, 13.245], ["W", 8.971, -5.307, 13.262], ["W", 11.545, -5.331, 13.277], ["W", 3.138, 1.611, 13.474], ["W", 7.745, -2.981, 14.055], ["W", 1.257, 3.768, 14.066], ["W", 5.468, 3.863, 14.255], ["W", 10.022, -1.141, 14.379], ["W", 5.505, -1.367, 14.541], ["W", 3.307, 5.391, 14.549], ["W", 7.676, -0.025, 15.163], ["W", 12.308, -0.03, 15.198], ["W", 3.269, -0.069, 15.328], ["W", 9.963, 1.51, 15.708], ["W", 5.473, 1.517, 15.705], ["W", 1.118, 1.513, 15.77], ["Ti", 10.036, -3.709, 15.872], ["W", 7.741, 3.012, 16.082], ["W", 3.294, 3.023, 16.2], ["W", 7.768, -2.223, 16.696], ["W", 12.257, -2.222, 16.725], ["W", 5.525, 4.504, 16.81], ["W", 9.999, -0.761, 17.219], ["W", 5.539, -0.755, 17.274], ["W", 3.265, 5.977, 17.302], ["W", 7.757, 0.782, 17.777], ["W", 10.004, -5.934, 17.788], ["W", 3.293, 0.773, 17.855], ["W", 7.778, -4.445, 18.279], ["W", 1.026, 2.279, 18.315], ["W", 5.53, 2.248, 18.322], ["W", 10.005, -2.961, 18.811], ["W", 5.532, -2.977, 18.823], ["W", 3.281, 3.753, 18.861], ["W", 7.771, -1.477, 19.353], ["W", 12.235, -1.466, 19.366], ["W", 3.288, -1.483, 19.392], ["W", 10.002, 0.028, 19.881], ["W", 5.536, 0.016, 19.91], ["W", 1.037, 0.024, 19.918], ["W", 7.774, 1.515, 20.414], ["W", 10.001, -5.197, 20.415], ["W", 3.282, 1.519, 20.441], ["W", 7.765, -3.71, 20.943], ["W", 1.04, 3.015, 20.959], ["W", 5.53, 3.008, 20.965], ["W", 10.004, -2.218, 21.466], ["W", 3.281, 4.506, 21.488], ["W", 5.532, -2.223, 21.481], ["W", 12.241, -0.724, 22.007], ["W", 3.286, -0.726, 22.021], ["W", 7.772, -0.727, 22.004], ["W", 1.039, 0.77, 22.538], ["W", 5.529, 0.767, 22.537], ["W", 10.007, 0.767, 22.527], ["W", 3.285, 2.258, 23.07], ["W", 7.77, 2.255, 23.061], ["W", 10.003, -4.463, 23.057]], "upper_crystal": {"fills_the_heights_above_A": 23.33, "vectors_A": [[4.4816, 0.0, 0.0], [2.2408, 6.7224, 0.0], [2.2408, 1.4939, 0.5282]], "atoms_A": [["W", 5.525, 0.018, 19.897]]}}, "run_times": ["r²SCAN relaxation between two leads, in our DFT code (191 atoms): 28 s on one H200.", "r²SCAN relaxation of a bicrystal and its third vector, in our DFT code, 2 runs (148 atoms): 295 to 379 s each on 32 vCPUs (AMD EPYC 9755, Intel Xeon).", "r²SCAN relaxation between two leads, in our DFT code (191 atoms): 850 s on 32 vCPUs (AMD EPYC 9755).", "r²SCAN transmission in our DFT code, 2 runs (281 atoms): 494 to 498 s each on one H100.", "PBEsol transmission in our DFT code, 2 runs (281 atoms): 450 to 458 s each on one H100.", "LAK transmission in our DFT code, 2 runs (281 atoms): 589 to 602 s each on one H100.", "PBEsol+SOC transmission in our DFT code, 2 runs (281 atoms): 3,342 to 3,394 s each on one H100.", "LAK transmission in our DFT code, in which at least one calculation stopped for want of memory (281 atoms): 864 s on 32 vCPUs (AMD EPYC)."]}